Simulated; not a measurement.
{"formula": "Bi2OSF2", "space_group": "Pmc2_1", "property": "piezoelectric response", "method": {"name": "r²SCAN+rVV10, from the Berry phases and stresses of strained cells, the Born charges and the vibrations at Γ, at 0 K, with the response to a field in r²SCAN", "program": "dft", "known_error": "In our tests of r²SCAN on three crystals like wurtzite, d₃₃ was 2 to 20% from the measured one, and a soft crystal's coefficients, or those whose electrons' and atoms' parts largely cancel, can be much further off."}, "notes": ["The values leave out spin–orbit coupling.", "The remaining notes are on the crystal's structure and ground state.", "Without spin–orbit coupling, the gap in r²SCAN+rVV10 of a compound of Pb, Bi or Po can be far wider than the real one, as it is in PbTe and Bi₂Te₃.", "With spin–orbit coupling a gap in r²SCAN+rVV10 is usually too narrow, so it needn't be nearer the real one than the gap without."], "structure": {"cell": {"a": 3.779, "b": 7.599, "c": 7.126}, "sites": [["Bi", "2a", 0, 0.1112, 0], ["Bi", "2b", 0.5, 0.3586, 0.3828], ["O", "2a", 0, 0.2002, 0.2902], ["S", "2b", 0.5, 0.1066, 0.6351], ["F", "2a", 0, 0.4381, 0.5828], ["F", "2b", 0.5, 0.3099, 0.0311]], "relaxed_in": "r²SCAN+rVV10", "starting_structure": "a calculated one from the Alexandria database"}, "values": {"largest_longitudinal_e_C_per_m2": null, "largest_longitudinal_d_pC_per_N": null, "largest_shear_d_pC_per_N": null, "size_of_hydrostatic_d_pC_per_N": null, "largest_longitudinal_g_mV_m_per_N": null, "largest_thickness_coupling_k2_percent": null, "largest_shear_thickness_coupling_k2_percent": null, "largest_clamped_film_e31f_C_per_m2": null, "largest_harvesting_figure_GPa": null, "e_C_per_m2": null, "d_pC_per_N": null}, "ground_state": {"method": "r²SCAN+rVV10", "program": "dft", "energy_above_hull_meV_per_atom": 64, "magnetic_order": "none"}, "notes_on_the_results": {"notes": ["No reliable coefficients were found. A vibration at Γ is imaginary, at 53i cm⁻¹, so in r²SCAN+rVV10 the crystal would distort, unless zero-point motion or heat holds it. The response to a strain is given only at a minimum. That vibration's kinetic energy is 66% Bi and 24% F. Moving the atoms along the vibration at 53i cm⁻¹ would lower the space group to Pc."]}, "run_times": {"this_property": ["r²SCAN+rVV10 finite-difference Γ-point phonons with their ground state (12 atoms, 72 k-points): 98 s on 16 vCPUs (Intel Xeon).", "r²SCAN DFPT permittivity and Born charges with their ground state (12 atoms, 72 k-points, further k-points of its own for the field's response): 16 s on 16 vCPUs (AMD EPYC).", "Together these used 30 vCPU-minutes."]}}